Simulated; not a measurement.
{"formula": "AgGe2As3", "space_group": "Cc", "property": "surface energy and work function", "of": {"face": "(0 1 0)", "termination": "AgGeAs, with As at 0.15 Å beneath it as cut"}, "method": {"name": "r²SCAN on a slab", "program": "dft"}, "notes": ["The cut breaks 4.3 Ag–As (2.55 Å) and 4.3 Ge–As (2.49 Å) bonds per nm², for the two new faces together.", "The slab is bare and stoichiometric. A learned potential (PET-OMat) chose its cut and starting positions, from which r²SCAN relaxed it."], "caution": "Some of these results are doubtful; see the notes after them.", "structure": {"cell": {"a": 7.02, "b": 12.305, "c": 6.979, "beta": 107.91}, "sites": [["Ag", "4a", 0, 0.0816, 0], ["Ge", "4a", 0.0047, 0.2552, 0.5014], ["Ge", "4a", 0.4807, 0.0839, 0.4984], ["As", "4a", 0.1179, 0.422, 0.3728], ["As", "4a", 0.1223, 0.0931, 0.3806], ["As", "4a", 0.1274, 0.2554, 0.8802]], "relaxed_in": "r²SCAN", "starting_structure": "a calculated one from the Alexandria database", "slab": {"atoms": 24, "thickness_A": 12.3, "surface_cell": {"a": 6.98, "b": 7.02, "gamma": 107.9}}}, "values": {"surface_energy_J_per_m2": null, "work_function_eV": null}, "ground_state": {"method": "r²SCAN", "program": "dft", "energy_above_hull_meV_per_atom": 73, "magnetic_order": "none"}, "notes_on_the_results": {"notes": ["More than 3.5 Å below the face, neighbouring atoms move 0.7 Å against each other as the slab relaxes, so it may no longer be a piece of this crystal. So its figures are unreliable, and none is given as a value."], "on_the_method": {"known_error": "None applies, since it gives no value."}}, "run_times": {"this_property": ["The learned potential PET-OMat, first guess at the structure, which DFT may not use (12 atoms): 12 s on 4 vCPUs (AMD EPYC).", "The learned potential PET-OMat, screening and relaxations of candidate slabs, 4 runs (at most 112 atoms): from 63 s (1 face) to 4.2 min (15 faces) on 16 vCPUs, summing to 8.1 min.", "r²SCAN relaxation in a fixed cell, 4 runs (24 atoms, 36 k-points, cell with vacuum): from 65 s (7 steps) to 1.8 min (9 steps) on 16 vCPUs (AMD EPYC), summing to 5.6 min.", "r²SCAN single point, 5 runs: from 49 s to 91 s (both of those: 24 atoms, 64 k-points, cell with vacuum) on 16 vCPUs (AMD EPYC), summing to 5.5 min.", "r²SCAN single point, 2 runs (12 atoms): 87 s (640 k-points) and 5.3 min (704 k-points) on 4 vCPUs (Intel Xeon).", "r²SCAN single point with band energies, 2 runs (24 atoms, 64 k-points, bands at 20 k-points, cell with vacuum): 54 to 82 s each on 16 vCPUs (AMD EPYC).", "Together these used 6.2 vCPU-hours.", "These runs were for 4 cuts of its faces together."]}}